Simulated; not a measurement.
{"formula": "Ba2Ca4Bi3F2", "space_group": "I4/mmm", "property": "relaxed structure and formation energy", "method": {"name": "r²SCAN+rVV10", "program": "our DFT code", "known_error": "On compounds with a large volume per atom in our tests, it missed measured formation enthalpies by 0.06 eV per atom and volumes by 1.7% on average. Its competing phases and elements may have used any of our builds. Put on one zero, their energies agreed within 0.13 meV per atom in nine of ten, but about one magnetic run in fifty ended in another state."}, "notes": ["A learned potential took the relaxation's first steps, and DFT finished it. No distortion of lower symmetry was looked for, except any that an order of spins or orbitals brings, so the crystal may be unstable against one.", "The values with spin–orbit coupling rest on a further run, with no atom moved and the spins started along c. All the others leave it out. In our tests on six compounds, our DFT code and VASP differed by 0.01 eV per atom on average in the coupling's effect on the formation energy.", "The hull is built from a list of measured and predicted phases of these elements, in the same method. Most of those were relaxed by a learned potential and then loosely by DFT, which in a few left the potential's cell as it was.", "Without spin–orbit coupling, which lowers free atoms of Tl, Pb, Bi and Po, the cohesive energy is too high.", "The states at the Fermi level are averaged over about 0.1 eV.", "A label such as Bi1 counts that element's sites, in the structure's order.", "The formation energy is relative to bcc Ba, fcc Ca, rhombohedral Bi and F₂ molecules.", "Our list of phases has no other structure of this formula, so none was compared.", "r²SCAN+rVV10 can give a metal moments that are too large, or that the real one lacks, and can choose the wrong order."], "caution": "Some of these results are doubtful; see the notes after them.", "structure": {"cell": {"a": 4.904, "c": 26.934}, "sites": [["Ba", "4e", 0, 0, 0.299], ["Ca", "8g", 0, 0.5, 0.0796], ["Bi", "2a", 0, 0, 0], ["Bi", "4e", 0, 0, 0.1619], ["F", "4e", 0, 0, 0.4158]], "relaxed_in": "r²SCAN+rVV10", "before_relaxation": {"source": "a calculated one from the Alexandria database", "space_group": "I4/mmm", "cell": {"a": 4.983, "c": 27.22}, "sites": [["Ba", "4e", 0, 0, 0.2996], ["Ca", "8g", 0, 0.5, 0.0792], ["Bi", "2a", 0, 0, 0], ["Bi", "4e", 0, 0, 0.1623], ["F", "4e", 0, 0, 0.416]]}}, "values": {"formation_energy_eV_per_atom": -1.916, "energy_above_hull_meV_per_atom": 54, "cohesive_energy_eV_per_atom": 3.98, "band_gap_eV": 0.0, "states_at_fermi_level_per_eV_per_atom": 0.33, "unenhanced_sommerfeld_coefficient_mJ_per_K2_per_mol_of_atoms": 0.78, "density_g_per_cm3": 5.64, "volume_Å3_per_atom": 29.45, "magnetic_order": "ferromagnetic", "kind_of_order_is_decided_in_this_method": false, "net_moment_μB_per_formula_unit": 0.94, "formation_energy_with_spin_orbit_eV_per_atom": -1.898, "band_gap_with_spin_orbit_eV": 0.0, "states_at_fermi_level_with_spin_orbit_per_eV_per_atom": 0.33, "dimensions_of_bonding": 3, "is_polar": false, "nearest_neighbours_Å": {"Ca–F": 2.46, "Ba–F": 3.15, "Ca–Bi": 3.26}, "neighbours": {"Ba": "1 F at 3.15 Å and 5 Bi (4 at 3.62 and 1 at 3.69 Å)", "Ca": "2 F at 2.46 Å (174° apart) and 4 Bi (2 at 3.26 and 2 at 3.30 Å)", "Bi1": "8 Ca at 3.26 Å [distorted cube]", "Bi2": "4 Ca at 3.30 Å and 5 Ba (4 at 3.62 and 1 at 3.69 Å)", "F": "4 Ca at 2.46 Å and 1 Ba at 3.15 Å [FCa₄Ba square pyramid]"}, "shortest_distances_of_other_pairs_Å": {"Ca–Ca": 3.47}, "lowest_mixture_of_other_formulas": [{"formula": "BaCa2Bi2", "space_group": "P-3m1", "share_of_atoms": 0.455, "formation_energy_eV_per_atom": -1.133, "structure_is_by_analogy": true}, {"formula": "CaF2", "space_group": "Fm-3m", "share_of_atoms": 0.273, "formation_energy_eV_per_atom": -4.289, "structure_is_from": "the Materials Project"}, {"formula": "BaCaBi", "space_group": "I4/mmm", "share_of_atoms": 0.273, "formation_energy_eV_per_atom": -1.047, "structure_is_from": "OQMD"}], "energy_above_that_mixture_meV_per_atom": 54}, "notes_on_the_results": {"notes": ["The magnetic order is undecided, since a rougher run with opposed spins, which are slight within the atomic spheres, ended near or below parallel spins and wasn't followed up."]}, "run_times": {"relaxation_and_ground_state": ["The learned potential PET-MAD, first guess at the structure, which DFT may not use (11 atoms): 10 s on 4 vCPUs (Intel Xeon).", "Our DFT code, r²SCAN+rVV10 single point, 6 runs (11 atoms): from 18 s (128 k-points, spin-polarised, light settings) to 37 s (25 k-points, spin-polarised) on 4 vCPUs, summing to 2.5 min.", "Our DFT code, r²SCAN+rVV10 single point, 5 runs (spin-polarised): from 8 s (11 atoms, 200 k-points, light settings) to 19 s (22 atoms, 100 k-points, light settings) on 16 vCPUs (AMD EPYC), summing to 64 s.", "Our DFT code, r²SCAN+rVV10 relaxation, 2 runs (11 atoms, 128 k-points, 6 steps): 11 s and 14 s (spin-polarised) on 16 vCPUs (AMD EPYC).", "Our DFT code, r²SCAN+rVV10 single point with band energies, 2 runs (11 atoms, 288 k-points, spin-polarised): 15 s (bands at 11 k-points) and 27 s (bands at 91 k-points) on 16 vCPUs (AMD EPYC).", "Our DFT code, r²SCAN+rVV10 single point with density of states (11 atoms, 72 k-points, 576-point k-mesh for the density of states, spin-polarised): 19 s on 16 vCPUs (Intel Xeon).", "Our DFT code, r²SCAN+rVV10+SOC single point with density of states (11 atoms, 72 k-points, 576-point k-mesh for the density of states): 26 s on 16 vCPUs (AMD EPYC).", "Together these used 58 vCPU-minutes."]}}